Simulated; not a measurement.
{"material": "amorphous Hf₇₈Nb₁₅Al₇ oxide", "family": "amorphous high-κ oxides", "design": {"base": "Hf", "second": "Nb", "second_percent": 15, "third": "Al", "third_percent": 7, "fourth": null, "fourth_percent": 0, "nitrogen": 0}, "nominal_atomic_percent": {"Al": 2.3, "Hf": 25.66, "Nb": 4.93, "O": 67.11}, "method": "One cell of this glass, which learned potentials quenched from the melt and DFT then relaxed. One cell's values scatter about the glass's. Springs kept the hot anions from pairing. So fast a quench leaves more disorder than a real glass has, and the composition may really crystallise or unmix. VASP then calculated the cells in r²SCAN+rVV10 at one k-point, without spin. A cell counts as relaxed if no force is over 0.15 eV/Å. A learned potential proposes how the ions follow a strain or a field, and directions in which it slides are pinned. That can leave one cell's modulus a fifth too high. The moduli are Voigt's averages, an upper bound. Neighbours are counted within 1.32 times the cation's usual distance to its three nearest anions, and their means are over the cations. The mean bond length averages each kind of bond's median. The formation energy is from the elements' crystals and molecules, whose runs had their own cutoff and k-meshes, with no correction. The electrons' responses are plain r²SCAN's. The spectrum is of independent electrons on a finer mesh, with the empty bands raised by HSE06's shift. Tauc's line is fitted where α is 30,000 to 200,000 per cm, and no gap is given where it ends well below the cells' lowest transitions. The index is at 633 nm, from ε∞ in a finite field, with that spectrum's dispersion.", "check_against_measurements": {"summary": "Against measurements on dense films and bulk glasses of oxides and oxynitrides, this method's mean error, and its root-mean-square error in a change, were: density 1% low and 5% (45 cases); Young's modulus 18% low and 21% (29 cases); index 1% high and 3% (34 cases); dielectric constant κ 3% low and 37% (76 cases); Tauc gap 13% low and 23% (31 cases, and 1 with no value). Over amorphous materials of all sorts, they were 1% high and 2% for 50 bond lengths, and 1% high and 13% for 53 coordination numbers. No formation energy or thermal conductivity was compared.", "properties": {"density": {"bar": "met", "least_change_taken_as_resolved": "12%"}, "Young's modulus": {"bar": "missed, with an error in a change of 21% (23% among films), against a bar of 11% and 64% for predicting no change", "least_change_taken_as_resolved": "26%"}, "refractive index": {"bar": "missed, with an error in a change of 4.1% among films, against a bar of 3.5% and 19% for predicting no change", "least_change_taken_as_resolved": "7%"}, "dielectric constant κ": {"bar": "missed, with an error in a change of 37% (45% among films), against a bar of 15% and 90% for predicting no change", "least_change_taken_as_resolved": "57%"}, "Tauc gap": {"bar": "missed, with an error in a change of 23%, against a bar of 9% and 39% for predicting no change", "least_change_taken_as_resolved": "26%"}, "mean bond length": {"bar": "missed, with an error in a change of 2.7% among films, against a bar of 2% and 22% for predicting no change", "least_change_taken_as_resolved": "4%"}, "mean coordination number": {"bar": "missed, with an error in a change of 13% (15% among films), against a bar of 10% and 69% for predicting no change", "least_change_taken_as_resolved": "17%"}}}, "atoms_in_the_cell": {"Al": 1, "Hf": 26, "Nb": 5, "O": 66}, "density_g_per_cm3": 8.859, "youngs_modulus_gpa": 147.453, "mean_coordination": 6.625, "mean_bond_length_angstrom": 2.094, "formation_energy_ev_per_atom": -3.584, "static_dielectric_constant": 20.592, "refractive_index": 2.16, "tauc_gap_ev": 4.389, "bulk_modulus_gpa": 150.543, "shear_modulus_gpa": 55.153, "electronic_dielectric_constant": 4.506, "hse06_gap_between_levels_at_gamma_ev": 3.906, "failures": [], "structure_from_the_learned_potential": {"cubic_cell_side_angstrom": 10.531, "positions_angstrom": {"Al": [[7.383, 8.657, 3.364]], "Hf": [[1.317, 1.346, 9.009], [9.406, 10.422, 1.027], [6.143, 8.258, 9.58], [9.609, 6.477, 3.672], [4.13, 7.676, 1.589], [6.554, 2.535, 1.479], [3.604, 3.441, 10.507], [1.742, 6.726, 5.421], [8.872, 1.159, 4.261], [9.348, 3.193, 10.29], [10.323, 4.085, 5.425], [4.728, 7.168, 4.666], [8.251, 2.02, 7.474], [6.953, 3.929, 4.867], [4.661, 1.077, 4.288], [1.056, 5.352, 0.545], [3.62, 6.242, 8.373], [4.194, 0.381, 0.601], [6.83, 4.992, 9.309], [9.949, 9.025, 5.858], [10.205, 6.014, 7.933], [1.695, 1.528, 5.29], [1.549, 8.771, 10.446], [1.489, 9.425, 3.166], [1.168, 2.55, 2.15], [2.919, 9.364, 7.458]], "Nb": [[3.752, 4.344, 3.222], [9.076, 7.303, 0.545], [7.385, 7.188, 6.713], [5.998, 10.055, 6.81], [4.436, 3.123, 7.333]], "O": [[5.178, 0.974, 2.352], [9.882, 4.133, 7.386], [0.958, 2.976, 10.209], [1.252, 8.563, 6.5], [6.619, 0.935, 7.868], [0.077, 7.419, 9.812], [4.872, 3.776, 1.579], [2.605, 2.799, 3.657], [2.573, 5.072, 9.696], [2.23, 7.032, 1.014], [5.641, 8.388, 3.221], [7.503, 2.466, 3.323], [0.031, 2.397, 4.06], [9.781, 5.193, 9.887], [2.721, 10.359, 9.49], [7.947, 5.661, 7.656], [9.801, 1.732, 8.689], [6.016, 8.313, 5.811], [6.279, 3.271, 6.709], [2.767, 1.77, 0.95], [10.18, 6.188, 5.823], [4.624, 6.09, 2.722], [2.804, 0.266, 3.956], [0.845, 5.317, 4.01], [2.591, 7.925, 8.903], [3.219, 2.39, 8.693], [0.293, 10.506, 4.629], [4.724, 6.898, 10.327], [5.315, 9.206, 0.623], [6.409, 0.51, 5.09], [4.213, 10.194, 6.06], [5.788, 6.693, 8.107], [8.315, 10.157, 2.976], [8.601, 4.87, 4.202], [8.205, 7.443, 2.356], [8.838, 0.227, 6.155], [0.08, 8.781, 1.542], [3.362, 5.475, 4.69], [3.576, 7.45, 6.45], [2.426, 4.298, 1.651], [7.796, 3.304, 8.896], [0.358, 8.022, 4.197], [5.149, 3.294, 4.086], [8.358, 1.608, 0.734], [9.22, 7.816, 7.358], [8.211, 9.022, 0.137], [2.826, 9.443, 1.499], [7.196, 8.836, 7.862], [6.335, 5.885, 5.293], [1.619, 6.001, 7.377], [0.275, 10.377, 10.036], [2.908, 7.969, 3.83], [4.853, 9.38, 8.342], [8.327, 7.987, 4.869], [8.557, 2.759, 5.618], [3.762, 2.076, 5.913], [10.259, 3.763, 1.577], [7.442, 4.126, 0.608], [1.378, 3.195, 6.168], [10.206, 6.266, 1.74], [0.417, 0.695, 2.125], [7.482, 6.715, 10.206], [5.308, 1.862, 10.445], [1.661, 0.551, 7.133], [4.995, 4.26, 9.143], [3.833, 4.729, 6.945]]}}, "structure_relaxed_by_dft": {"cubic_cell_side_angstrom": 10.507, "positions_angstrom": {"Al": [[7.35, 8.666, 3.369]], "Hf": [[1.325, 1.331, 8.987], [9.384, 10.41, 1.012], [6.12, 8.243, 9.566], [9.563, 6.485, 3.65], [4.12, 7.649, 1.606], [6.526, 2.521, 1.463], [3.578, 3.425, 10.487], [1.735, 6.702, 5.392], [8.828, 1.14, 4.245], [9.327, 3.18, 10.307], [10.282, 4.053, 5.345], [4.724, 7.164, 4.679], [8.313, 2.135, 7.447], [6.931, 3.926, 4.828], [4.669, 1.052, 4.278], [1.045, 5.338, 0.557], [3.6, 6.199, 8.35], [4.187, 0.364, 0.58], [6.792, 4.982, 9.319], [9.944, 9.016, 5.866], [10.149, 5.96, 7.892], [1.693, 1.509, 5.274], [1.541, 8.735, 10.407], [1.483, 9.401, 3.156], [1.171, 2.533, 2.139], [2.945, 9.336, 7.428]], "Nb": [[3.744, 4.325, 3.215], [9.05, 7.329, 0.547], [7.37, 7.171, 6.705], [6.042, 10.066, 6.818], [4.443, 3.107, 7.318]], "O": [[5.174, 0.971, 2.334], [9.726, 4.063, 7.294], [0.988, 2.921, 10.275], [1.278, 8.539, 6.47], [6.643, 1.011, 7.808], [0.063, 7.377, 9.774], [4.859, 3.779, 1.569], [2.593, 2.787, 3.661], [2.538, 5.05, 9.674], [2.217, 7.018, 1.024], [5.605, 8.405, 3.249], [7.476, 2.458, 3.288], [0.03, 2.377, 4.025], [9.821, 5.117, 9.816], [2.714, 10.325, 9.473], [7.917, 5.648, 7.67], [9.814, 1.776, 8.704], [6.001, 8.307, 5.83], [6.279, 3.327, 6.688], [2.792, 1.755, 0.987], [10.129, 6.159, 5.789], [4.649, 6.074, 2.738], [2.806, 0.249, 3.947], [0.836, 5.305, 3.981], [2.615, 7.9, 8.887], [3.198, 2.379, 8.675], [0.292, 10.477, 4.607], [4.732, 6.851, 10.324], [5.304, 9.162, 0.656], [6.447, 0.493, 5.042], [4.248, 10.174, 6.042], [5.769, 6.694, 8.093], [8.298, 10.134, 2.944], [8.566, 4.869, 4.157], [8.146, 7.444, 2.355], [8.854, 0.254, 6.168], [0.057, 8.748, 1.523], [3.349, 5.466, 4.678], [3.574, 7.422, 6.453], [2.422, 4.291, 1.662], [7.753, 3.293, 8.929], [0.351, 8.002, 4.189], [5.128, 3.269, 4.084], [8.318, 1.598, 0.741], [9.215, 7.787, 7.351], [8.172, 9.03, 0.127], [2.808, 9.42, 1.485], [7.218, 8.832, 7.865], [6.332, 5.889, 5.295], [1.589, 5.978, 7.352], [0.264, 10.337, 9.993], [2.897, 7.948, 3.828], [4.875, 9.411, 8.356], [8.308, 7.999, 4.863], [8.51, 2.748, 5.535], [3.754, 2.065, 5.899], [10.228, 3.771, 1.595], [7.427, 4.144, 0.633], [1.32, 3.153, 6.187], [10.149, 6.26, 1.718], [0.421, 0.675, 2.111], [7.5, 6.71, 10.156], [5.292, 1.856, 10.391], [1.675, 0.521, 7.118], [4.949, 4.266, 9.118], [3.798, 4.694, 6.917]]}}, "run_times": ["melt and quench on the learned potential PET-MAD-S 1.6 (with VASP's single points, to correct its pressure), 6 runs (98 to 103 atoms): 6,645 to 8,785 s each on 4 vCPUs (AMD EPYC).", "r²SCAN+rVV10 relaxation in VASP, 6 runs (98 to 103 atoms): 451 to 1,368 s each on 16 vCPUs (AMD EPYC, Intel Xeon).", "r²SCAN response to a field in VASP, 4 runs (98 to 103 atoms): 1,246 to 2,155 s each on 16 vCPUs (AMD EPYC, Intel Xeon).", "r²SCAN+rVV10 force constants in VASP, 4 runs (98 to 103 atoms): 763 to 1,267 s each on 16 vCPUs (AMD EPYC, Intel Xeon).", "r²SCAN+rVV10 elastic constants in VASP, 6 runs (98 to 103 atoms): 1,220 to 1,778 s each on 16 vCPUs (AMD EPYC, Intel Xeon).", "HSE06 levels in VASP, 4 runs (98 to 103 atoms): 228 to 371 s each on 16 vCPUs (AMD EPYC).", "r²SCAN optical spectrum in VASP, 4 runs (98 to 103 atoms): 604 to 968 s each on 16 vCPUs (AMD EPYC)."]}